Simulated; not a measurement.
{"formula": "W4Co2C", "space_group": "Fd-3m", "property": "Bader charges", "method": {"name": "r²SCAN, with Bader's analysis of the density", "program": "our DFT code", "known_error": "In our tests on over 100 crystals, our DFT code's and VASP's mean charges of an element differed by 0.01 e in the median, and by about 0.3 e at most, in perchlorates, where our DFT code's match a calculation with all the electrons."}, "notes": ["Sites are numbered by element in the order of the structure's list, and are given only where an element's atoms differ by 0.05 e or more.", "A Bader charge is not an oxidation state: in a salt it's usually smaller, and in an alloy it also counts how the atoms share the space.", "Our own script averages the atoms' charges, and gives any maximum of the density on a bond between two like atoms of a non-metal or metalloid to those atoms.", "Electrons between the atoms, as in an electride, count as an atom's unless the density has a maximum there.", "The values leave out spin–orbit coupling.", "The remaining notes are on the crystal's structure and ground state.", "r²SCAN puts the magnetic metals Cr, Fe and Co too low in energy beside many of their compounds, so one that has been made can seem unstable, most of all where that element is among its competing phases.", "r²SCAN can give a metal moments that are too large, or that the real one lacks, and can choose the wrong order."], "values": {"mean_charges_e": {"W": 0.66, "Co": -0.41, "C": -1.83}, "charges_of_unlike_sites_e": {"W1": 0.37, "W2": 0.76}, "mean_basin_volumes_Å3": {"W": 14.3, "Co": 11.2, "C": 9.4}}, "structure": {"origin_choice": 2, "cell": {"a": 11.253}, "sites": [["W", "16c", 0, 0, 0], ["W", "48f", 0.4347, 0.125, 0.125], ["Co", "32e", 0.206, 0.206, 0.206], ["C", "16d", 0.5, 0.5, 0.5]], "relaxed_in": "r²SCAN", "starting_structure": "a calculated one from the Materials Project"}, "ground_state": {"method": "r²SCAN", "program": "our DFT code", "energy_above_hull_meV_per_atom": 50, "magnetic_order": "ferromagnetic"}, "run_times": {"this_property": ["Our DFT code, r²SCAN single point with Bader charges (28 atoms, 8×8×8 k-mesh, spin-polarised): 1.9 min on 16 vCPUs (AMD EPYC)."]}}